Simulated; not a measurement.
{"formula": "SrPdWO6", "space_group": "P312", "property": "relaxed structure and formation energy", "method": {"name": "r²SCAN", "program": "dft", "known_error": "On oxides and halides in our tests, it missed measured formation enthalpies by 0.07 eV per atom and volumes by 1% on average. Its competing phases and elements may have used one too. Put on one zero, their energies agreed within 0.13 meV per atom in nine of ten, but about one magnetic run in fifty ended in another state."}, "notes": ["A learned potential took the relaxation's first steps, and DFT finished it. No distortion of lower symmetry was looked for, except any that an order of spins or orbitals brings, so the crystal may be unstable against one.", "The values with spin–orbit coupling rest on a further run, with no atom moved. All the others leave it out.", "The hull is built from a list of measured and predicted phases of these elements, in the same method. Most of those were relaxed by a learned potential and then loosely by DFT, which in a few left the potential's cell as it was.", "In our tests the cohesive energies of 22 transition metals missed by 0.4 eV per atom on average, and a compound carries its elements' errors in proportion.", "Our list of phases has no other structure of this formula, so none was compared.", "In our tests on compounds of Rh, Ir, Pd, Pt or Au with oxygen or a halogen, the gap in r²SCAN was typically 30 to 50% narrower than HSE06's, which may itself be too wide."], "values": {"formation_energy_eV_per_atom": -1.99, "energy_above_hull_meV_per_atom": 86, "cohesive_energy_eV_per_atom": 5.42, "band_gap_eV": 1.93, "gap_is_direct": false, "least_direct_gap_eV": 2.02, "density_g_per_cm3": 6.25, "volume_Å3_per_atom": 13.98, "magnetic_order": "none", "formation_energy_with_spin_orbit_eV_per_atom": -1.987, "band_gap_with_spin_orbit_eV": 1.87, "least_direct_gap_with_spin_orbit_eV": 1.95, "dimensions_of_bonding": 3, "is_polar": false, "nearest_neighbours_Å": {"W–O": 1.92, "Pd–O": 2.0, "Sr–O": 2.53}, "neighbours": {"Sr": "6 O at 2.53 Å [SrO₆ octahedron, angles 85 to 97°]", "Pd": "6 O at 2.00 Å [PdO₆ octahedron, angles 78 to 96°]", "W": "6 O at 1.92 Å [WO₆ octahedron, angles 82 to 96°]", "O": "1 W at 1.92 Å, 1 Pd at 2.00 Å (W–O–Pd 100°) and 1 Sr at 2.53 Å"}, "shortest_distances_of_other_pairs_Å": {"Pd–W": 3.01}, "lowest_mixture_of_other_formulas": [{"formula": "SrWO4", "space_group": "I4_1/a", "share_of_atoms": 0.667, "formation_energy_eV_per_atom": -2.89, "structure_is_from": "the Materials Project"}, {"formula": "PdO2", "space_group": "Pnnm", "share_of_atoms": 0.333, "formation_energy_eV_per_atom": -0.449, "structure_is_by_analogy": true}], "energy_above_that_mixture_meV_per_atom": 86}, "structure": {"cell": {"a": 5.215, "c": 5.342}, "sites": [["Sr", "1a", 0, 0, 0], ["Pd", "1d", "1/3", "2/3", 0.5], ["W", "1f", "2/3", "1/3", 0.5], ["O", "6l", 0.3824, 0.0112, 0.702]], "relaxed_in": "r²SCAN", "before_relaxation": {"source": "a calculated one from the Alexandria database", "space_group": "P312", "cell": {"a": 5.295, "c": 5.419}, "sites": [["Sr", "1a", 0, 0, 0], ["Pd", "1d", "1/3", "2/3", 0.5], ["W", "1f", "2/3", "1/3", 0.5], ["O", "6l", 0.3806, 0.0116, 0.7034]]}}, "notes_on_the_results": {"notes": ["Through its 6 O, Sr shares corners with 6 Pd and 6 W. Through its 6 O, Pd shares edges with 3 W, and corners with 6 Sr. Through its 6 O, W shares edges with 3 Pd, and corners with 6 Sr.", "The formation energy is relative to fcc Sr (ferromagnetic in r²SCAN, unlike the real metal; the moments lower that metal by about 8 meV per Sr atom), fcc Pd (ferromagnetic in r²SCAN, unlike the real metal; the moments lower that metal by about 10 meV per Pd atom), bcc W and O₂ molecules.", "No moments survive from a start with parallel spins.", "The band gap is indirect, from a point near k = (0.33, 0.33, 0.02) to a point near k = (0.67, −0.33, 0.43). The least direct gap lies at a point near k = (0.66, −0.33, 0.01). Here k is in the reciprocal axes of the conventional cell."]}, "run_times": {"relaxation_and_ground_state": ["The learned potential PET-MAD, first guess at the structure, which DFT may not use (9 atoms): 13 s on 4 vCPUs (AMD EPYC).", "r²SCAN single point, 3 runs (9 atoms): from 8 s (4×4×4 k-mesh) to 11 s (7×7×7 k-mesh) on 4 vCPUs (AMD EPYC), summing to 28 s.", "r²SCAN relaxation (9 atoms, 81 k-points, 6 steps): 12 s on 4 vCPUs (AMD EPYC).", "r²SCAN single point with band energies, 3 runs (9 atoms, 81 k-points): from 6 s (bands at 25 k-points) to 16 s (bands at 63 k-points) on 4 vCPUs (AMD EPYC), summing to 36 s.", "r²SCAN+SOC single point with band energies (9 atoms, 4×4×4 k-mesh, bands at 12 k-points): 20 s on 4 vCPUs (AMD EPYC).", "Together these used 7.3 vCPU-minutes."]}}